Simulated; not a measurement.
{"material": "amorphous SiO₂/largely crystalline HfO₂ with an oxide layer of P, at 10.9×10¹⁴ cations/cm²", "family": "thinner and thicker dipole layers between amorphous silica and largely crystalline hafnia", "design": {"dopant": "P", "codopant": null, "share": 50, "cations": 12}, "added_cations_1e14_per_cm2": {"P": 10.88}, "method": "Learned potentials made this structure. NEP89 quenched the two films, and PET-MAD relaxed them, and then, with every mass set to 25 u, melted the middle of the stack at 5000 K, held it at 3200 K for 4.5 ps, cooled it to 1400 K in 9 ps and then to 100 K, and relaxed it. r²SCAN at 500 eV (PAW, Γ point, dipole correction) then relaxed it for up to 12 steps, towards 0.12 eV/Å. Atoms tagged 0 stayed where the potentials put them, and those tagged 2 moved as one body. The undoped stacks' and crystalline oxides' values were calculated beforehand in the DFT code, with the same PAW files. A threshold shift is the vacuum step of a blank, which is the same stack with a layer of HfO₂, less this stack's. In trials with P alone, at eight cations a cell, no chain of bonds joined the silica to the hafnia in 3 of 16 cells. The shift of such a cell is that of two separate faces with the oxide between them, and not of a bonded gate stack. The blank's layer has as many cations as this one. What HSE06 adds to the blank is taken from a blank with eight. No cell was tested for whether bonds still join the silica to the hafnia.", "check_against_measurements": "At this dose the method failed its check. With La, Al and Y, mean shifts from the blank were 0.37 V off, where predicting no shift gives 0.29, though the three came out in the measured order. From the stack with no layer, which wasn't the check's zero, they were 0.20 V off. The measured values were interpolated or scaled from other doses, and the other elements and quantities are unchecked at this one. No measured shift was compared for P.", "limits": "There is no silicon channel, gate metal or fixed charge, and the layer was put at the interface by hand. The potentials have no explicit long-range electrostatics. PET-MAD's energies favour large dipoles more than r²SCAN's do, so it probably exaggerates differences between layers. The slab's free faces can set its gap. The melt's height is fixed by an assumed volume for each oxide, which the added thickness mostly repeats.", "note": "This is one small glass. Its step scatters from glass to glass by 0.6 to 1.2 V, depending on the layer, so only the mean of many is a prediction. A state's shares are as the DFT code divides it among the atoms, and another division would give other shares.", "zero_of_the_shifts": "The blank only adds HfO₂ to HfO₂, which should shift nothing, yet its vacuum step lies 0.41 ± 0.05 V from that of the stack with no layer, for an unknown cause. So the zero of these shifts is unsure by about that much, and those from the blank were mostly more negative than the measured ones.", "threshold_shift_of_all_cells_V": {"mean": -1.039, "standard_error": 0.156, "cells": 119, "mean_from_the_stack_with_no_layer": -0.634}, "r2SCAN": {"vacuum_step_hafnia_less_silica_eV": -1.18, "slab_gap_eV": 4.086, "highest_filled_state_shares": {"O": 0.94, "Si": 0.0, "Hf": 0.02, "P": 0.04}, "lowest_empty_state_shares": {"O": 0.39, "Si": 0.0, "Hf": 0.61, "P": 0.0}, "threshold_shift_V": -0.476, "largest_force_left_eV_per_angstrom": 1.163, "dopants": {"P": {"effective_coordination_number": 3.86, "oxygen_bond_angstrom": 1.537, "share_of_its_oxygens_on_Si": 0.05, "share_of_its_oxygens_on_Hf": 0.68}}, "Si_O_Si_bridges": 47, "oxygens_on_one_Si": 2, "O_O_bonds": 0}, "structure_from_the_learned_potentials": {"cell_angstrom": [10.5, 10.5, 32.0], "elements": "O O O O O O O O Si O Si O O O Si O Si O O Si O Si O O Si Si Si O O O Si O O O Si O Si O O O Si O O O O O O O O Si Si Si Si O Si O O O O Si O O Si O Si O Si O O O Si Si Hf O O Hf Hf O O O O Hf O O O O O Hf O Hf O O O O Hf O O Hf O Hf O Hf O O O O O O Hf O O O O Hf Hf Hf O Hf O O Hf O O O Hf O Hf O O O Hf Hf O O Hf O Hf O O O Hf O Hf O O P O P P P O O O O O O P O O O O O O O P O P O O P O O O P P O O O O O O O P P O O", "tags": "001010101101101100101000000111100101010101101000101000101111001110101011212122221212212111121121211212122211222212112122112122122122112111121211111111111111111111111111111111111111111111", "positions_angstrom": [[5.346, 7.885, 5.441], [6.791, 5.822, 5.842], [5.942, 0.204, 9.936], [0.037, 2.566, 6.657], [6.346, 6.428, 11.848], [3.437, 4.273, 8.076], [8.791, 5.654, 11.918], [1.665, 0.792, 5.689], [3.602, 8.998, 11.033], [7.38, 2.218, 10.238], [1.586, 2.216, 6.451], [7.287, 4.965, 9.875], [10.37, 8.824, 11.043], [2.336, 8.826, 7.188], [7.429, 0.748, 9.498], [1.943, 2.976, 10.208], [7.77, 0.373, 6.29], [4.191, 5.452, 5.818], [6.904, 3.855, 12.262], [1.474, 7.513, 7.664], [5.163, 1.946, 11.753], [8.383, 5.905, 6.111], [7.542, 0.557, 7.886], [5.347, 9.317, 7.638], [9.937, 8.491, 5.901], [5.214, 8.133, 8.752], [2.143, 9.734, 5.827], [0.021, 3.652, 11.832], [4.843, 8.474, 11.89], [3.855, 8.336, 9.566], [9.824, 10.284, 11.423], [5.153, 6.782, 7.837], [8.458, 3.424, 7.977], [3.342, 2.36, 14.931], [2.932, 2.97, 8.891], [3.479, 0.105, 10.8], [5.375, 6.476, 6.24], [7.307, 8.959, 12.192], [8.534, 5.994, 7.737], [2.253, 8.401, 11.628], [9.028, 3.075, 6.479], [7.426, 1.255, 12.704], [9.913, 4.91, 9.669], [8.937, 9.77, 5.991], [0.742, 6.286, 11.502], [9.098, 7.178, 5.365], [3.725, 9.862, 5.386], [1.899, 6.135, 6.884], [8.65, 0.034, 10.33], [8.52, 4.809, 8.847], [6.275, 7.962, 11.424], [2.922, 4.879, 6.645], [5.168, 9.394, 6.009], [10.449, 7.977, 7.356], [7.529, 10.219, 13.156], [0.84, 8.941, 5.122], [6.457, 8.053, 9.803], [0.379, 1.022, 11.419], [9.27, 10.158, 13.15], [1.102, 2.504, 11.533], [6.382, 10.398, 5.576], [2.355, 1.893, 7.838], [1.049, 7.705, 10.819], [4.3, 2.248, 9.372], [6.724, 2.363, 11.743], [8.192, 1.866, 5.782], [4.676, 1.122, 10.448], [2.261, 3.598, 5.854], [1.426, 7.38, 9.278], [8.988, 4.465, 5.627], [10.158, 5.125, 11.274], [7.31, 5.215, 11.492], [3.995, 2.464, 26.452], [0.224, 9.36, 21.65], [2.706, 4.217, 26.822], [0.657, 7.316, 17.57], [1.33, 4.216, 25.352], [0.208, 9.466, 25.056], [7.988, 5.959, 24.862], [7.982, 9.461, 24.861], [4.172, 3.902, 23.201], [3.992, 9.464, 26.453], [5.522, 9.071, 21.304], [5.461, 5.965, 25.055], [5.146, 7.714, 26.874], [4.407, 2.401, 21.051], [2.734, 9.464, 24.87], [3.903, 4.118, 19.885], [1.603, 0.756, 23.254], [10.461, 10.08, 15.248], [10.003, 5.288, 14.41], [7.952, 7.713, 26.814], [7.249, 2.535, 21.044], [3.233, 4.632, 17.986], [1.329, 7.717, 25.354], [9.325, 4.542, 22.849], [2.701, 0.714, 26.824], [2.42, 9.477, 22.755], [1.537, 7.538, 23.224], [3.998, 5.964, 26.45], [9.254, 0.692, 23.142], [6.581, 4.216, 25.347], [6.713, 0.947, 23.071], [10.392, 7.717, 26.878], [5.148, 4.215, 26.875], [2.704, 7.717, 26.826], [10.015, 2.396, 21.374], [6.883, 4.089, 23.295], [9.24, 9.464, 26.445], [2.738, 5.968, 24.869], [0.21, 2.467, 25.056], [5.456, 9.466, 25.057], [7.684, 4.996, 20.698], [9.242, 2.465, 26.446], [5.62, 0.826, 21.453], [8.856, 9.379, 22.711], [5.144, 0.716, 26.877], [3.01, 2.314, 22.696], [7.951, 0.717, 26.81], [10.391, 0.715, 26.874], [9.551, 2.296, 17.83], [6.632, 7.633, 16.876], [7.954, 4.218, 26.823], [5.571, 6.405, 21.877], [6.574, 0.716, 25.345], [7.984, 2.473, 24.862], [7.684, 5.762, 22.634], [0.213, 5.967, 25.061], [10.395, 4.214, 26.876], [9.225, 7.214, 22.641], [1.327, 0.716, 25.352], [9.242, 5.963, 26.448], [5.842, 3.84, 19.428], [9.917, 0.93, 16.418], [6.576, 7.716, 25.344], [0.668, 7.061, 20.624], [0.329, 5.894, 22.334], [3.933, 0.414, 22.526], [6.455, 10.094, 14.435], [2.736, 2.462, 24.87], [3.533, 5.669, 22.95], [5.458, 2.466, 25.057], [8.439, 2.519, 22.8], [1.619, 4.525, 23.219], [1.168, 3.471, 15.109], [8.058, 8.274, 17.122], [9.621, 3.695, 16.407], [5.622, 7.15, 15.735], [4.888, 9.896, 14.663], [7.792, 10.251, 19.47], [8.521, 9.122, 15.969], [3.069, 5.387, 21.079], [6.784, 7.964, 23.16], [4.135, 7.932, 23.046], [1.984, 2.432, 12.913], [1.993, 2.815, 20.947], [2.404, 3.376, 14.121], [2.661, 7.117, 17.862], [7.646, 9.077, 18.415], [8.15, 9.604, 20.817], [0.489, 2.742, 19.064], [0.734, 5.526, 16.634], [4.589, 6.276, 16.53], [4.697, 6.178, 19.108], [7.239, 3.712, 19.998], [6.422, 0.388, 19.576], [0.924, 8.56, 20.482], [8.162, 3.368, 18.835], [9.043, 7.22, 17.552], [3.783, 6.084, 17.929], [4.026, 10.107, 13.517], [6.262, 6.526, 14.603], [4.4, 0.334, 15.846], [0.523, 3.169, 20.556], [2.956, 1.137, 15.883], [2.678, 1.499, 17.266], [0.507, 8.866, 19.041], [8.846, 0.68, 18.949], [1.86, 0.338, 15.131], [0.686, 8.515, 16.1], [0.337, 4.668, 20.634], [4.79, 8.479, 15.402], [0.053, 4.612, 15.578], [5.468, 7.913, 22.255], [3.048, 4.619, 13.755], [2.395, 8.944, 20.762]]}, "structure_after_r2SCAN": {"cell_angstrom": [10.5, 10.5, 32.0], "elements": "O O O O O O O O Si O Si O O O Si O Si O O Si O Si O O Si Si Si O O O Si O O O Si O Si O O O Si O O O O O O O O Si Si Si Si O Si O O O O Si O O Si O Si O Si O O O Si Si Hf O O Hf Hf O O O O Hf O O O O O Hf O Hf O O O O Hf O O Hf O Hf O Hf O O O O O O Hf O O O O Hf Hf Hf O Hf O O Hf O O O Hf O Hf O O O Hf Hf O O Hf O Hf O O O Hf O Hf O O P O P P P O O O O O O P O O O O O O O P O P O O P O O O P P O O O O O O O P P O O", "tags": "001010101101101100101000000111100101010101101000101000101111001110101011212122221212212111121121211212122211222212112122112122122122112111121211111111111111111111111111111111111111111111", "positions_angstrom": [[5.346, 7.885, 5.441], [6.791, 5.822, 5.842], [5.955, 0.221, 9.924], [0.037, 2.566, 6.657], [6.447, 6.456, 11.878], [3.437, 4.273, 8.076], [8.866, 5.608, 11.968], [1.665, 0.792, 5.689], [3.616, 8.96, 11.039], [7.43, 2.228, 10.214], [1.586, 2.216, 6.451], [7.315, 4.988, 9.9], [10.408, 8.796, 10.794], [2.336, 8.826, 7.188], [7.436, 0.76, 9.482], [1.848, 3.085, 10.075], [7.77, 0.373, 6.29], [4.191, 5.452, 5.818], [6.998, 3.853, 12.278], [1.474, 7.513, 7.664], [5.285, 1.936, 11.778], [8.383, 5.905, 6.111], [7.542, 0.557, 7.886], [5.347, 9.317, 7.638], [9.937, 8.491, 5.901], [5.214, 8.133, 8.752], [2.143, 9.734, 5.827], [0.093, 3.612, 11.864], [4.778, 8.303, 11.894], [3.843, 8.395, 9.538], [9.917, 10.262, 11.236], [5.153, 6.782, 7.837], [8.458, 3.424, 7.977], [3.935, 2.248, 14.364], [2.932, 2.97, 8.891], [3.559, 0.079, 10.962], [5.375, 6.476, 6.24], [7.288, 9.066, 12.177], [8.534, 5.994, 7.737], [2.224, 8.414, 11.609], [9.028, 3.075, 6.479], [7.624, 1.282, 12.655], [9.908, 4.867, 9.687], [8.937, 9.77, 5.991], [0.794, 6.255, 11.448], [9.098, 7.178, 5.365], [3.725, 9.862, 5.386], [1.899, 6.135, 6.884], [8.693, 0.035, 10.228], [8.52, 4.809, 8.847], [6.285, 7.987, 11.466], [2.922, 4.879, 6.645], [5.168, 9.394, 6.009], [10.449, 7.977, 7.356], [7.804, 10.261, 13.123], [0.84, 8.941, 5.122], [6.433, 8.068, 9.828], [0.478, 1.006, 11.237], [9.49, 10.098, 12.898], [1.15, 2.494, 11.406], [6.382, 10.398, 5.576], [2.355, 1.893, 7.838], [1.08, 7.665, 10.753], [4.24, 2.226, 9.469], [6.835, 2.364, 11.745], [8.192, 1.866, 5.782], [4.718, 1.111, 10.52], [2.261, 3.598, 5.854], [1.507, 7.304, 9.248], [8.988, 4.465, 5.627], [10.21, 5.081, 11.284], [7.371, 5.224, 11.519], [5.513, 2.662, 25.804], [1.657, 9.577, 21.058], [4.224, 4.415, 26.174], [1.791, 7.383, 17.391], [2.847, 4.413, 24.704], [1.725, 9.664, 24.407], [9.505, 6.157, 24.213], [9.499, 9.658, 24.213], [5.634, 4.164, 22.16], [5.51, 9.662, 25.804], [6.988, 9.202, 20.582], [6.978, 6.162, 24.406], [6.664, 7.912, 26.225], [5.892, 2.415, 20.414], [4.251, 9.662, 24.221], [5.431, 4.363, 19.666], [3.12, 0.936, 22.592], [11.135, 9.797, 14.751], [10.871, 5.664, 14.191], [9.469, 7.91, 26.165], [8.783, 2.642, 20.497], [4.529, 4.608, 17.794], [2.846, 7.914, 24.706], [10.875, 4.77, 22.21], [4.218, 0.912, 26.175], [3.953, 9.659, 22.104], [3.095, 7.688, 22.536], [5.515, 6.162, 25.802], [10.794, 0.92, 22.559], [8.098, 4.413, 24.699], [8.23, 1.007, 22.503], [11.91, 7.914, 26.229], [6.666, 4.412, 26.226], [4.221, 7.915, 26.177], [11.653, 2.637, 20.857], [8.416, 4.292, 22.648], [10.758, 9.662, 25.796], [4.255, 6.166, 24.22], [1.728, 2.664, 24.408], [6.974, 9.664, 24.409], [9.301, 5.072, 20.059], [10.76, 2.663, 25.797], [7.167, 0.927, 20.86], [10.306, 9.644, 22.132], [6.661, 0.913, 26.228], [4.521, 2.437, 22.046], [9.468, 0.914, 26.162], [11.908, 0.913, 26.226], [11.109, 2.209, 17.123], [7.711, 7.429, 16.784], [9.471, 4.415, 26.174], [7.069, 6.574, 21.193], [8.091, 0.914, 24.696], [9.502, 2.671, 24.213], [9.224, 5.946, 21.951], [1.73, 6.165, 24.413], [11.912, 4.411, 26.228], [10.741, 7.406, 21.946], [2.845, 0.913, 24.704], [10.76, 6.161, 25.799], [7.346, 4.025, 18.95], [10.619, 0.857, 15.599], [8.094, 7.914, 24.696], [1.989, 7.378, 19.765], [1.87, 6.099, 21.589], [5.471, 0.534, 21.949], [7.209, 10.264, 14.695], [4.253, 2.66, 24.222], [4.945, 5.988, 22.306], [6.975, 2.664, 24.408], [10.03, 2.752, 22.181], [3.081, 4.75, 22.607], [2.208, 3.906, 14.607], [9.128, 8.129, 16.904], [10.702, 3.745, 15.893], [6.63, 7.33, 15.607], [5.655, 9.978, 14.831], [9.151, 10.45, 18.87], [9.434, 8.815, 15.598], [4.277, 5.851, 20.513], [8.274, 8.158, 22.482], [5.662, 8.13, 22.391], [2.268, 2.385, 12.597], [3.558, 3.152, 20.304], [3.131, 3.35, 13.501], [3.802, 7.057, 17.49], [8.8, 9.127, 18.056], [9.482, 9.996, 20.305], [1.921, 2.85, 18.487], [1.746, 5.632, 16.359], [5.68, 6.205, 16.128], [5.992, 6.325, 18.646], [8.787, 3.788, 19.382], [7.838, 0.7, 18.89], [2.326, 8.901, 19.822], [9.663, 3.301, 18.246], [10.166, 7.185, 17.424], [4.954, 6.084, 17.593], [5.063, 9.997, 13.513], [7.21, 7.142, 14.292], [4.763, 0.423, 15.765], [2.042, 3.394, 19.896], [3.352, 1.094, 15.271], [2.663, 1.611, 16.46], [1.898, 9.319, 18.428], [10.3, 0.665, 18.243], [2.534, 0.136, 14.444], [1.585, 8.536, 15.866], [1.795, 4.894, 19.903], [5.7, 8.662, 15.762], [1.027, 4.863, 15.228], [6.978, 8.075, 21.569], [3.97, 4.309, 12.786], [3.819, 9.178, 20.111]]}, "run_times": ["melt and quench of 2 cells with the learned potential PET-MAD, 64 runs (186 atoms): 3,452 to 8,199 s each on 4 vCPUs (AMD EPYC, Intel Xeon).", "r²SCAN relaxation, 126 runs (186 atoms): 158 to 898 s each on 16 vCPUs (AMD EPYC, Intel Xeon).", "HSE06 single point, 4 runs (186 atoms): 742 to 1,096 s each on 16 vCPUs (AMD EPYC)."]}